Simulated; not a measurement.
{"formula": "KAlTe2", "space_group": "I4/mcm", "property": "spin–orbit splittings at the band edges", "method": {"name": "r²SCAN with spin–orbit coupling", "program": "dft", "known_error": "In our tests on 11 semiconductors with no atom heavier than tellurium, r²SCAN's split-off energies were typically 5% under the measured ones (in Carrier and Wei, arXiv:cond-mat/0403409), while its gaps are usually too narrow, and its spin splittings have had only one test against measurement (Sakano et al., arXiv:1205.3005)."}, "notes": ["The bands, and so the gap, were made self-consistent with spin–orbit coupling, with no atom moved.", "The crystal has an inversion, which with time reversal keeps every level twofold, so no band's spins are split.", "Coordinates of k are in the reciprocal axes of the conventional cell.", "The remaining notes are on the crystal's structure and ground state.", "The gap in r²SCAN+rVV10 is typically 20 to 30% too narrow, by our tests.", "With spin–orbit coupling a gap in r²SCAN+rVV10 is usually too narrow, so it needn't be nearer the real one than the gap without."], "values": {"r²SCAN_gap_without_the_coupling_eV": 2.12, "r²SCAN_gap_with_the_coupling_eV": 1.96, "valence_top_at": "Γ", "conduction_bottom_at": "zone-boundary point k = (1, 0, 0)", "valence_spin_splitting_meV": 0, "valence_spin_splitting_coefficient_α_eV_Å": 0, "conduction_spin_splitting_meV": 0, "conduction_spin_splitting_coefficient_α_eV_Å": 0}, "structure": {"cell": {"a": 8.559, "c": 6.927}, "sites": [["K", "4a", 0, 0, 0.25], ["Al", "4b", 0, 0.5, 0.25], ["Te", "8h", 0.1654, 0.6654, 0]], "relaxed_in": "r²SCAN+rVV10", "starting_structure": "a calculated one from the Materials Project"}, "ground_state": {"method": "r²SCAN+rVV10", "program": "dft", "energy_above_hull_meV_per_atom": 0, "magnetic_order": "none"}, "notes_on_the_results": {"notes": ["Without the coupling, neither edge is a threefold level that lies clear of the other bands, so no split-off energy is given."]}, "run_times": {"this_property": ["r²SCAN single point, 2 runs (8 atoms): 5 s (32 k-points) and 9 s (192 k-points) on 4 vCPUs (AMD EPYC).", "r²SCAN single point with band energies, 2 runs (8 atoms, 32 k-points): 7 s (bands at 12 k-points) and 9 s (bands at 36 k-points) on 4 vCPUs (AMD EPYC).", "r²SCAN+SOC single point with band energies (8 atoms, 32 k-points, with a search for the band edges over many further k-points): 7 s on 16 vCPUs (AMD EPYC).", "Together these used 3.9 vCPU-minutes."]}}